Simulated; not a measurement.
{"formula": "Al2O3", "crystal": "Al2O3", "space_group": "R-3c", "property": "how much a point defect lowers the lattice thermal conductivity", "of": {"defect": "P on Al's site", "site": "12c (0, 0, 0.1482)", "charge": -2, "unpaired_electrons": 0, "guest's_distance_from_that_site_in_r²SCAN_Å": 0.85, "masses_amu": {"P": 31.0, "Al": 27.0}, "1e20_per_cm3_as_percent_of_the_atoms": 0.085}, "series": ["Defects on Al's site in Al2O3, at a charge of −2, as scatterers of heat", "P on Al's site in Al2O3, at each charge, as a scatterer of heat", "P on Al's site in different crystals, at a charge of −2, as a scatterer of heat"], "method": {"programs": "VASP 6.6.1 for the forces, phono3py 4.13 for three-phonon scattering and the Boltzmann equation, FourPhonon 1.3 for four-phonon scattering, and our own scripts for the sum over the three lowest branches, isotope scattering (by Tamura's formula), relaxations, force constants and T-matrix", "steps": ["The defect's spin and starting structure were taken from a separate search of ours in VASP, among several structures. By that search's energies in r²SCAN, set against HSE06's band edges, this is its stable charge for Fermi levels from 6.4 to 7.08 eV above the valence-band top, in a gap of 8.11 eV.", "It was relaxed in r²SCAN in supercells of 80 and 160 sites, and from r²SCAN's structure in HSE06 and in PBEsol in 80, each at that method's own lattice constants, in a uniform background charge. Its distances and stretching constants are given for the large supercell in r²SCAN, and for the small one in the other two.", "In each of those, force constants were calculated for the guest and its first neighbours, and for any far-moved or spin-bearing atoms and their neighbours, by moves of ±0.02 Å, with symmetry used for equivalent atoms. In r²SCAN's small supercell that was done for the nearest 21 atoms, out to about the second neighbours, and every method takes the outer ones' part from there. HSE06 and PBEsol take the change from the small supercell to the large one from r²SCAN. Further out, to about 8 Å, the change in the force constants comes from the defect's strain and the pure crystal's third-order constants.", "Each phonon's rate of scattering is the T-matrix's, which holds to all orders for one defect in an endless crystal (after Mingo and others, 2010). It's averaged over the defect's orientations, multiplied by the concentration, and added to the phonon's other rates. A rate that is given for a frequency is a weighted mean over the phonons within about 12% of it, each scaled to it as the fourth power (or within about 20% and as the square, for the pure crystal's). So near a sharp resonance it can be far from the rate at that very frequency. Mass and bonds interfere, so their separate parts don't add up to the whole. A resonance here is a frequency at which one scattering channel's phase shift rises through an odd multiple of π/2, where that channel scatters as strongly as it can. It may be sharp or very broad, and is counted only if the shift goes on by at least 0.1π before it falls back. The shifts are found with the crystal's spectrum smoothed over about 0.2% of its highest frequency, so a resonance that needs a sharper feature of that spectrum, such as a flat band's edge, isn't counted. In 200 tests on coarser grids of frequencies and wavevectors, 96% gave the same result within 3%. In the others the lowest resonance moved by up to 60%, or was found on only one grid.", "The pure crystal was relaxed in each method, at 0 K and with no thermal expansion. HSE06's was relaxed in r²SCAN with the hybrid's change in the forces and stress added, as found in a supercell of 80 atoms.", "Its harmonic force constants come from moving each atom by ±0.02 Å, in r²SCAN in a supercell of 160 atoms. HSE06's and PBEsol's are those, plus the method's own difference from r²SCAN in 80 atoms. Each supercell has one k-point, away from Γ, and a cutoff of 420 eV. The dipoles' long-range part has VASP's Born charges in PBEsol, and the electronic permittivity in r²SCAN from our DFT code. It's multiplied by 1.01 in HSE06 and 0.92 in PBEsol, as fitted to their distant force constants.", "Its third- and fourth-order constants were fitted to the forces in small, randomly shaken supercells, in r²SCAN and in PBEsol. HSE06 has no fit of its own. It takes r²SCAN's, with the third order multiplied by 0.99, the ratio of the two methods' cubic forces in one shaken supercell.", "The conductivity is the lattice's alone, with three-phonon, four-phonon and natural isotope scattering, and is a mean over directions unless one is named. Relaxation times were summed over a mesh of 2,535 wavevectors, except in the three lowest branches, which our own script summed over 6,000 distinct ones that crowd towards Γ. There the three- and four-phonon rates are interpolated, with the three-phonon ones near Γ calculated on meshes two and four times as fine. For longer waves than were calculated, both are taken to fall as the square of the frequency. What the full solution of the Boltzmann equation adds to the relaxation times' result was taken from a mesh of 441 wavevectors, and the tunnelling between branches was added."], "known_error": "This method missed our pass mark against measurements at 300 K. For 11 impurities that give few free carriers, r²SCAN's added thermal resistivity is typically off by a factor of 1.6, either way, where the mark was 1.5. The worst three are off by 2.5 to 3, and the conductivity itself typically by 22%. Of 21 pairs of their samples that differ clearly, 15 are in the right order. A twelfth impurity gave no result. No oxide is in that check. It's much worse for dopants that give free carriers. For five in Si, 3C-SiC and GaN, the measured added resistivity is typically four times r²SCAN's, and can be far more, probably because the carriers' own scattering is left out. So these values aren't those of a crystal with that many free carriers. The change in the force constants is cut off beyond the nearest atoms, in every method alike. Against r²SCAN's own forces for a frozen sound wave, on ten dopants, that put the bonds' part of the scattering off by about 10% in the middle of the acoustic band, and by a typical factor of 1.5 (2.7 at worst) at the lowest frequencies tested, either way. Against published calculations of 12 defects, r²SCAN's added resistivity is within 40% for nine. For three shallow dopants it's about two to four times smaller than theirs, which we haven't explained."}, "results": {"r²SCAN": {"mean_conductivity_at_300_K_without_free_carriers_W_per_m_K": {"pure": 38.8, "1e17 per cm³": 38.8, "1e18 per cm³": 38.6, "1e19 per cm³": 36.6, "1e20 per cm³": 26.5, "1e21 per cm³": 12.2}, "defects_per_cm3_that_lower_it_by": {"a tenth": 1.9e+19, "half": 2.8e+20}, "with_1e20_defects_per_cm3": {"fall_at_300_K_percent": 32, "added_thermal_resistivity_at_300_K_m_K_per_kW": 12, "conductivity_at_300_K_with_part_of_the_scattering_W_per_m_K": {"the change of mass alone": 38.7, "the change of the bonds alone": 26.6}, "other_conductivities_W_per_m_K": {"across c, at 300 K": {"pure": 38.9, "with_defects": 26.8}, "along c, at 300 K": {"pure": 38.7, "with_defects": 25.7}, "at 200 K": {"pure": 76.0, "with_defects": 41.9}, "at 400 K": {"pure": 26.5, "with_defects": 20.1}, "at 600 K": {"pure": 16.7, "with_defects": 14.1}, "with boundaries that limit free paths to 20 nm, at 300 K": {"pure": 13.3, "with_defects": 9.89}, "with boundaries that limit free paths to 100 nm, at 300 K": {"pure": 22.5, "with_defects": 15.0}, "with boundaries that limit free paths to 1000 nm, at 300 K": {"pure": 32.2, "with_defects": 20.9}}, "below_which_half_of_the_heat_is_carried_by_relaxation_times_at_300_K": {"frequency_THz": {"pure": 5.1}, "free_path_nm": {"pure": 53}}, "mean_scattering_rates_of_phonons_at_300_K_per_ns": {"2 THz": {"by_the_defects": 2.5, "by_their_mass_alone": 0.0016, "by_their_bonds_alone": 2.5, "in_the_pure_crystal": 33}, "3 THz": {"by_the_defects": 70, "by_their_mass_alone": 0.0088, "by_their_bonds_alone": 65, "in_the_pure_crystal": 75}, "4 THz": {"by_the_defects": 49, "by_their_mass_alone": 0.032, "by_their_bonds_alone": 48, "in_the_pure_crystal": 130}, "6 THz": {"by_the_defects": 300, "by_their_mass_alone": 0.28, "by_their_bonds_alone": 290, "in_the_pure_crystal": 260}, "8 THz": {"by_the_defects": 260, "by_their_mass_alone": 1.7, "by_their_bonds_alone": 260, "in_the_pure_crystal": 360}, "12 THz": {"by_the_defects": 240, "by_their_mass_alone": 2.3, "by_their_bonds_alone": 240, "in_the_pure_crystal": 350}}}, "lowest_resonance": {"frequency_THz": 3.2}, "the_guest's_neighbours": [{"to": "3 O", "distance_Å": 1.93, "stretching_constant_eV_per_Å2": 2.5}, {"to": "3 O", "distance_Å": 2.82, "stretching_constant_eV_per_Å2": 1.4}], "Al's_neighbours_in_the_pure_crystal": [{"to": "3 O", "distance_Å": 1.85, "stretching_constant_eV_per_Å2": 6.7}, {"to": "3 O", "distance_Å": 1.97, "stretching_constant_eV_per_Å2": 1.5}], "principal_stiffnesses_against_moving_that_atom_alone_eV_per_Å2": {"P": [14.0, 14.0, 18.8], "Al in the pure crystal": [20.3, 23.0, 23.0]}}, "HSE06": {"mean_conductivity_at_300_K_without_free_carriers_W_per_m_K": {"pure": 36.7, "1e17 per cm³": 36.6, "1e18 per cm³": 36.4, "1e19 per cm³": 34.4, "1e20 per cm³": 24.5, "1e21 per cm³": 11.0}, "defects_per_cm3_that_lower_it_by": {"a tenth": 1.7e+19, "half": 2.6e+20}, "with_1e20_defects_per_cm3": {"fall_at_300_K_percent": 33, "added_thermal_resistivity_at_300_K_m_K_per_kW": 13, "conductivity_at_300_K_with_part_of_the_scattering_W_per_m_K": {"the change of mass alone": 36.6, "the change of the bonds alone": 24.7}, "other_conductivities_W_per_m_K": {"across c, at 300 K": {"pure": 36.7, "with_defects": 24.8}, "along c, at 300 K": {"pure": 36.6, "with_defects": 23.9}, "at 200 K": {"pure": 71.3, "with_defects": 38.0}, "at 400 K": {"pure": 25.2, "with_defects": 18.8}, "at 600 K": {"pure": 15.9, "with_defects": 13.3}, "with boundaries that limit free paths to 20 nm, at 300 K": {"pure": 12.9, "with_defects": 9.56}, "with boundaries that limit free paths to 100 nm, at 300 K": {"pure": 21.5, "with_defects": 14.2}, "with boundaries that limit free paths to 1000 nm, at 300 K": {"pure": 30.5, "with_defects": 19.5}}, "below_which_half_of_the_heat_is_carried_by_relaxation_times_at_300_K": {"frequency_THz": {"pure": 5.1}, "free_path_nm": {"pure": 51}}, "mean_scattering_rates_of_phonons_at_300_K_per_ns": {"2 THz": {"by_the_defects": 3.3, "by_their_mass_alone": 0.0016, "by_their_bonds_alone": 3.3, "in_the_pure_crystal": 35}, "3 THz": {"by_the_defects": 75, "by_their_mass_alone": 0.0091, "by_their_bonds_alone": 77, "in_the_pure_crystal": 80}, "4 THz": {"by_the_defects": 63, "by_their_mass_alone": 0.033, "by_their_bonds_alone": 62, "in_the_pure_crystal": 140}, "6 THz": {"by_the_defects": 340, "by_their_mass_alone": 0.3, "by_their_bonds_alone": 330, "in_the_pure_crystal": 280}, "8 THz": {"by_the_defects": 260, "by_their_mass_alone": 1.8, "by_their_bonds_alone": 260, "in_the_pure_crystal": 380}, "12 THz": {"by_the_defects": 240, "by_their_mass_alone": 2.4, "by_their_bonds_alone": 250, "in_the_pure_crystal": 380}}}, "lowest_resonance": {"frequency_THz": 2.8}, "the_guest's_neighbours": [{"to": "3 O", "distance_Å": 1.92, "stretching_constant_eV_per_Å2": 2.3}, {"to": "3 O", "distance_Å": 2.79, "stretching_constant_eV_per_Å2": 1.4}], "Al's_neighbours_in_the_pure_crystal": [{"to": "3 O", "distance_Å": 1.85, "stretching_constant_eV_per_Å2": 6.4}, {"to": "3 O", "distance_Å": 1.97, "stretching_constant_eV_per_Å2": 1.4}], "principal_stiffnesses_against_moving_that_atom_alone_eV_per_Å2": {"P": [13.9, 13.9, 19.3], "Al in the pure crystal": [19.9, 22.7, 22.7]}}, "PBEsol": {"mean_conductivity_at_300_K_without_free_carriers_W_per_m_K": {"pure": 35.9, "1e17 per cm³": 35.9, "1e18 per cm³": 35.7, "1e19 per cm³": 34.0, "1e20 per cm³": 25.1, "1e21 per cm³": 12.0}, "defects_per_cm3_that_lower_it_by": {"a tenth": 2.1e+19, "half": 3.2e+20}, "with_1e20_defects_per_cm3": {"fall_at_300_K_percent": 30, "added_thermal_resistivity_at_300_K_m_K_per_kW": 12, "conductivity_at_300_K_with_part_of_the_scattering_W_per_m_K": {"the change of mass alone": 35.8, "the change of the bonds alone": 25.3}, "other_conductivities_W_per_m_K": {"across c, at 300 K": {"pure": 36.1, "with_defects": 25.6}, "along c, at 300 K": {"pure": 35.5, "with_defects": 24.1}, "at 200 K": {"pure": 69.5, "with_defects": 40.0}, "at 400 K": {"pure": 24.7, "with_defects": 19.1}, "at 600 K": {"pure": 15.6, "with_defects": 13.2}, "with boundaries that limit free paths to 20 nm, at 300 K": {"pure": 12.7, "with_defects": 9.58}, "with boundaries that limit free paths to 100 nm, at 300 K": {"pure": 21.2, "with_defects": 14.4}, "with boundaries that limit free paths to 1000 nm, at 300 K": {"pure": 29.9, "with_defects": 20.0}}, "below_which_half_of_the_heat_is_carried_by_relaxation_times_at_300_K": {"frequency_THz": {"pure": 5.0}, "free_path_nm": {"pure": 49}}, "mean_scattering_rates_of_phonons_at_300_K_per_ns": {"2 THz": {"by_the_defects": 2.4, "by_their_mass_alone": 0.0018, "by_their_bonds_alone": 2.4, "in_the_pure_crystal": 36}, "3 THz": {"by_the_defects": 16, "by_their_mass_alone": 0.01, "by_their_bonds_alone": 15, "in_the_pure_crystal": 81}, "4 THz": {"by_the_defects": 69, "by_their_mass_alone": 0.037, "by_their_bonds_alone": 70, "in_the_pure_crystal": 140}, "6 THz": {"by_the_defects": 280, "by_their_mass_alone": 0.35, "by_their_bonds_alone": 270, "in_the_pure_crystal": 280}, "8 THz": {"by_the_defects": 230, "by_their_mass_alone": 2.0, "by_their_bonds_alone": 230, "in_the_pure_crystal": 360}, "12 THz": {"by_the_defects": 240, "by_their_mass_alone": 2.6, "by_their_bonds_alone": 240, "in_the_pure_crystal": 380}}}, "lowest_resonance": {"frequency_THz": 3.5}, "the_guest's_neighbours": [{"to": "3 O", "distance_Å": 1.93, "stretching_constant_eV_per_Å2": 2.9}, {"to": "3 O", "distance_Å": 2.79, "stretching_constant_eV_per_Å2": 1.2}], "Al's_neighbours_in_the_pure_crystal": [{"to": "3 O", "distance_Å": 1.86, "stretching_constant_eV_per_Å2": 6.4}, {"to": "3 O", "distance_Å": 1.97, "stretching_constant_eV_per_Å2": 1.6}], "principal_stiffnesses_against_moving_that_atom_alone_eV_per_Å2": {"P": [13.6, 13.6, 16.5], "Al in the pure crystal": [19.0, 21.7, 21.7]}}}, "agreement": "At 300 K, 1e20 of these defects per cm³ lower the mean conductivity by 32% in r²SCAN, 33% in HSE06 and 30% in PBEsol. So the methods agree closely on the added resistivity, whose largest value is 1.13 times the smallest. Beside that of the Al that it replaces, the guest's mean stiffness is 29% lower in r²SCAN, 28% lower in HSE06 and 30% lower in PBEsol. In every method the change of the bonds alone scatters more than that of mass. The lowest resonance is at 3.2 THz in r²SCAN, 2.8 THz in HSE06 and 3.5 THz in PBEsol.", "structure": {"host": {"cell_in_Å": {"r²SCAN": {"a": 4.754, "c": 12.98}, "HSE06": {"a": 4.751, "c": 12.973}, "PBEsol": {"a": 4.773, "c": 13.008}}, "sites_in_r²SCAN": [["Al", "12c", 0.0, 0.0, 0.1482], ["O", "18e", 0.3063, 0.0, 0.25]], "starting_structure": "a measured one from the Crystallography Open Database"}, "the_guest's_place_in_r²SCAN_as_fractions_of_the_cell": [0.0, 0.0, 0.082], "nearby_atoms_in_r²SCAN_in_Å_from_the_guest_with_x_along_a_and_y_in_the_plane_of_a_and_b": [["P", 0.0, 0.0, 0.0], ["O", 1.06, 1.61, -0.05], ["O", -1.93, 0.11, -0.05], ["O", 0.87, -1.72, -0.05], ["Al", 0.0, 0.0, -2.54], ["O", 1.58, 0.03, 2.33], ["O", -0.81, 1.35, 2.33], ["O", -0.98, -1.5, -2.18], ["O", -0.81, 1.6, -2.18], ["O", -0.77, -1.38, 2.33], ["O", 1.79, -0.1, -2.18], ["Al", -2.45, -1.43, -0.87], ["Al", -0.01, 2.84, -0.87], ["Al", 2.46, -1.4, -0.87], ["Al", -2.3, 1.34, 1.37], ["Al", -0.01, -2.66, 1.37], ["Al", 2.31, 1.32, 1.37], ["O", -1.64, 2.63, 0.02], ["O", 3.1, 0.11, 0.02], ["O", -1.46, -2.74, 0.02], ["Al", -2.47, 1.39, -1.31], ["Al", 0.03, -2.83, -1.31], ["Al", 2.44, 1.44, -1.31]]}, "notes": {"on all the methods": ["These values are for this defect alone, spread at random, with no clusters or precipitates. The higher concentrations may be far more than the crystal can dissolve.", "A charged defect comes with free carriers or with other defects that balance its charge, and their own scattering is left out, as is any heat that carriers conduct. For a shallow dopant, the free carriers can scatter more than the dopant does.", "The charge's pull on the ions is included only within the supercell. In 16 tests in r²SCAN, carrying it on to 11 Å by Coulomb's law typically raised the added resistivity by about 10% (from −4 to +21%), so it's probably a little low here, unless other charges screen that pull. The rates at the lowest frequencies typically rose by half, and at most nearly threefold, while some others fell. In 56 more tests it moved the lowest resonance by over 10% in about a tenth, and at most by a factor of two.", "In r²SCAN the guest has moved 0.8 Å off the site of the Al that it replaces, so it isn't a plain substitution.", "Spin–orbit coupling is left out.", "In r²SCAN, the added resistivity at 1e20 per cm³ changes by 0.31% without the finest mesh of wavevectors, by relaxation times, and by 15% if the second neighbours' own force constants come from the strain alone.", "One of the pure crystal's shear moduli can be found from its long waves in two ways, which elasticity requires to agree. As speeds of sound, they differ by 7% in r²SCAN, probably from errors in the supercell's most distant force constants. ", "The pure crystal's own force constants and scattering rates were calculated once beforehand, in 304 core-hours, which the runs below leave out.", "VASP prints its BRMIX warning once in a charged cell's first, rough run, since that starts from neutral atoms' density. That one is harmless."], "on HSE06": ["An atom beside the defect is held so loosely that it would move by 0.16 Å (root mean square) along its softest direction at 300 K, against 0.06 Å in the pure crystal. Harmonic force constants describe that poorly, so these values are rough."]}, "run_times": ["r²SCAN relaxation in VASP, 2 runs (80 to 160 atoms): 308 to 1,331 s each on 16 vCPUs (AMD EPYC, Intel Xeon).", "r²SCAN force constants in VASP, 4 runs (80 to 160 atoms): 1,498 to 2,567 s each on 16 vCPUs (AMD EPYC, Intel Xeon).", "the change in the force constants, and the supercell's stability, 4 runs: 1 to 3 s each on 4 vCPUs (AMD EPYC, Intel Xeon).", "the T-matrix, and the Boltzmann equation in phono3py, 3 runs: 228 to 300 s each on 16 vCPUs (AMD EPYC, Intel Xeon).", "the scattering's phase shifts, for any resonances, 3 runs: 74 to 96 s each on 16 vCPUs (AMD EPYC, Intel Xeon).", "HSE06 relaxation in VASP (80 atoms): 667 s on 16 vCPUs (AMD EPYC).", "HSE06 force constants in VASP, 2 runs (80 atoms): 2,671 to 2,796 s each on 16 vCPUs (AMD EPYC).", "PBEsol relaxation in VASP (80 atoms): 200 s on 16 vCPUs (AMD EPYC).", "PBEsol force constants in VASP (80 atoms): 481 s on 16 vCPUs (Intel Xeon)."]}